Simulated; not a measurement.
{"formula": "HfZrO4", "space_group": "P-1", "property": "a dopant's or impurity's charge states, levels and formation energy", "of": {"defect": "interstitial C"}, "series": ["Guests between the atoms in HfZrO4 (P-1)", "C between the atoms in different crystals"], "results": {"r²SCAN": {"method": {"name": "r²SCAN supercell at one k-point, searched from several starting structures in PBEsol, with more supplied afterwards, corrected for its size, and set against HSE06's band edges, with the energies of the states that are stable or nearly so from a larger supercell of 144 atoms", "program": "VASP 6.6.1 for the supercells and the alignment of the band edges, and our DFT code for the host's permittivities, gap in HSE06 and competing phases, with our own scripts for the search, the relaxations and the size correction", "known_error": "As it's run here, against 10 measured levels of interstitials (all in Si or Ge), this method was 0.08 eV off on average, or 7% of the gap (18% at worst), where guessing mid-gap is 27% off. Any that it didn't find in the gap (2) count as at its edge. That passed our mark. The tests of the method as it's run here weren't blind: the calculation, and our rules for which values count, were refined after results on those cases had been seen, though nothing was fitted to them. Formation energies were checked only for 8 interstitial 3d metals in Si, and were 0.43 eV (16%) from measured ones on average, and mostly too low.", "formation_energies": "They are VASP's, all lowered by 0.12 eV, which is our DFT code's difference from it on single points at a charge of +2, each with its own elements. That is because VASP's PAW files here are lighter. At a charge of +4 the shifted energy still lies about 0.20 eV above our DFT code's."}, "values": {"host_band_gap_in_HSE06_eV": 5.38, "stable_charges": [4, 2, 1, 0, -2, -4], "further_charges_may_be_stable": true, "transition_levels": [{"charges": "+4/+2", "above_valence_band_eV": 2.13, "below_conduction_band_eV": 3.25}, {"charges": "+2/+1", "above_valence_band_eV": 3.35, "below_conduction_band_eV": 2.03}, {"charges": "+1/0", "above_valence_band_eV": 3.48, "below_conduction_band_eV": 1.9}, {"charges": "0/-2", "above_valence_band_eV": 3.6, "below_conduction_band_eV": 1.78}, {"charges": "-2/-4", "above_valence_band_eV": 4.36, "below_conduction_band_eV": 1.01}], "formation_energy_with_fermi_level_at_valence_band_top_eV": {"+4": -5.49, "+3": -2.59, "+2": -1.23, "+1": 2.12, "0": 5.59, "-1": 9.3, "-2": 12.79, "-4": 21.52}, "formation_energy_with_fermi_level_in_mid_gap_eV": 4.15, "growth_for_these_energies": {"favours_the_defect": "most", "chemical_potentials_from_elements_at_0_K_eV": {"C": 0.0}, "in_equilibrium_with": ["elemental C"]}, "unpaired_electrons": {"+4": 0, "+2": 0, "+1": 1, "0": 0, "-2": 0, "-4": 0}, "capture_of_a_carrier": {"charge_before": 1, "captures": "hole", "zero_phonon_line_eV": 3.35, "relaxation_energy_eV": 1.5, "mean_phonon_energy_meV": 76, "huang_rhys_factor": 19.8, "classical_barrier_to_nonradiative_capture_eV": 0.57, "emission_peak_if_radiative_eV": 1.85, "emission_width_at_300_K_eV": 0.84}}, "bader_charges": {"method": "Bader's partition of r²SCAN's density in our DFT code, on VASP's structures and spins, in units of e. They are usually much smaller than formal charges.", "by_the_cell's_charge": {"+4": {"guest": 2.27, "nearest_neighbours": [{"element": "O", "count": 3, "mean_charge": -1.28, "in_the_perfect_crystal": -1.33}]}, "+2": {"guest": 1.18, "nearest_neighbours": [{"element": "O", "count": 2, "mean_charge": -1.32, "in_the_perfect_crystal": -1.33}]}, "+1": {"guest": 0.59, "nearest_neighbours": [{"element": "O", "count": 2, "mean_charge": -1.29, "in_the_perfect_crystal": -1.33}]}, "0": {"guest": 0.05, "nearest_neighbours": [{"element": "O", "count": 2, "mean_charge": -1.23, "in_the_perfect_crystal": -1.33}]}, "−2": {"guest": -0.9, "nearest_neighbours": [{"element": "O", "count": 1, "mean_charge": -1.18, "in_the_perfect_crystal": -1.38}]}, "−4": {"guest": -1.94, "nearest_neighbours": [{"element": "Hf", "count": 2, "mean_charge": 2.55, "in_the_perfect_crystal": 2.73}, {"element": "Zr", "count": 2, "mean_charge": 2.5, "in_the_perfect_crystal": 2.69}]}}}, "second_code": {"method": "Our DFT code repeated the stable states in r²SCAN as single points on VASP's structures and spins, with its own PAW files and its own energies of the elements. It then searched each for a lower electronic state, with the spin free and the atoms held. The structures, the band edges, any change in a larger supercell and any hydrogen-like estimate are taken from the first calculation, so those aren't checked.", "levels_above_valence_band": {"(+4/+2)": {"VASP_eV": 2.13, "dft_eV": 2.23, "difference_as_percent_of_the_gap": 1.9}, "(+2/+1)": {"VASP_eV": 3.35, "dft_eV": 3.44, "difference_as_percent_of_the_gap": 1.7}, "(+1/0)": {"VASP_eV": 3.48, "dft_eV": 3.54, "difference_as_percent_of_the_gap": 1.1}, "(0/−2)": {"VASP_eV": 3.6, "dft_eV": 3.58, "difference_as_percent_of_the_gap": -0.3}, "(−2/−4)": {"VASP_eV": 4.36, "dft_eV": 4.37, "difference_as_percent_of_the_gap": 0.1}}, "formation_energy_from_the_elements_in_mid_gap": {"VASP_eV": 4.27, "dft_eV": 4.15, "difference_as_percent": -2.8}, "search_by_charge": {"+4": "It found no state more than 0.05 eV lower.", "+2": "It found no state more than 0.05 eV lower.", "+1": "It found no state more than 0.05 eV lower.", "0": "It found no state more than 0.05 eV lower.", "−2": "It found no state more than 0.05 eV lower.", "−4": "It found no state more than 0.05 eV lower."}}, "g0w0": {"method": "Our DFT code ran G₀W₀ from r²SCAN, without spin–orbit coupling, on the host's own cell, with a k-mesh of 3×3×3, and on the defect's closed shells, with the supercell's 72 sites and one k-point. A closed shell's quasiparticle gives the level with the atoms held, and our own code corrects that for the cell's size, taking its charge as a point. VASP's energy of the relaxation that follows is added where an electron leaves, and subtracted where one arrives. A level that takes several electrons at once is the mean of its steps. These levels weren't converged in the cell's size or checked against measurements, and a d or f level can depend strongly on the functional from which G₀W₀ starts.", "host's_gap_eV": 5.74, "levels": {"(+4/+2)": {"r²SCAN's_level_as_percent_of_HSE06's_gap": 40, "G₀W₀'s_level_above_its_valence_band_eV": 2.15, "as_percent_of_its_gap": 38, "steps": [{"from_charge": 4, "to_charge": 3, "G₀W₀'s_level_with_the_atoms_held_eV": 4.58, "r²SCAN's_relaxation_energy_eV": 1.25, "change_in_a_larger_supercell_eV": -0.1}, {"from_charge": 2, "to_charge": 3, "G₀W₀'s_level_with_the_atoms_held_eV": -0.17, "r²SCAN's_relaxation_energy_eV": 1.33, "change_in_a_larger_supercell_eV": -0.08}]}, "(+2/+1)": {"r²SCAN's_level_as_percent_of_HSE06's_gap": 62, "G₀W₀'s_level_above_its_valence_band_eV": 3.65, "as_percent_of_its_gap": 64, "steps": [{"from_charge": 2, "to_charge": 1, "G₀W₀'s_level_with_the_atoms_held_eV": 4.88, "r²SCAN's_relaxation_energy_eV": 1.2, "change_in_a_larger_supercell_eV": -0.03}]}, "(+1/0)": {"r²SCAN's_level_as_percent_of_HSE06's_gap": 65, "G₀W₀'s_level_above_its_valence_band_eV": 3.59, "as_percent_of_its_gap": 63, "steps": [{"from_charge": 0, "to_charge": 1, "G₀W₀'s_level_with_the_atoms_held_eV": 2.36, "r²SCAN's_relaxation_energy_eV": 1.25, "change_in_a_larger_supercell_eV": -0.01}]}}}}, "HSE06": {"method": {"name": "HSE06 supercell at one k-point, with the atoms relaxed from where r²SCAN left them after a search in PBEsol, and from the structures that were supplied afterwards, and corrected for its size, with r²SCAN's changes of energy in a larger supercell of 144 atoms", "program": "Our DFT code, after the semilocal runs in VASP 6.6.1, with our own scripts for the search, the relaxations and the size correction", "known_error": "As it's run here, against 9 measured levels of interstitials (all in Si or Ge), this method was 0.13 eV off on average, or 12% of the gap (28% at worst), where guessing mid-gap is 26% off. Any that it didn't find in the gap (2) count as at its edge. That missed our pass mark, since it lacked over a fifth of the levels. It gave no value for 1 more. The tests of the method as it's run here weren't blind: the calculation, and our rules for which values count, were refined after results on those cases had been seen, though nothing was fitted to them."}, "values": {"host_band_gap_eV": 5.45, "stable_charges": [4, 2, 1, 0, -2, -4], "further_charges_may_be_stable": true, "transition_levels": [{"charges": "+4/+2", "above_valence_band_eV": 2.33, "below_conduction_band_eV": 3.12}, {"charges": "+2/+1", "above_valence_band_eV": 3.61, "below_conduction_band_eV": 1.84}, {"charges": "+1/0", "above_valence_band_eV": 3.61, "below_conduction_band_eV": 1.84}, {"charges": "0/-2", "above_valence_band_eV": 3.66, "below_conduction_band_eV": 1.79}, {"charges": "-2/-4", "above_valence_band_eV": 4.54, "below_conduction_band_eV": 0.91}]}}, "DD-RSH-CAM": {"method": {"name": "DD-RSH-CAM supercell at one k-point, with the atoms relaxed from where r²SCAN left them after a search in PBEsol, and from the structures that were supplied afterwards, and corrected for its size, with r²SCAN's changes of energy in a larger supercell of 144 atoms", "program": "Our DFT code, after the semilocal runs in VASP 6.6.1, with our own scripts for the search, the relaxations and the size correction", "known_error": "As it's run here, against 9 measured levels of interstitials (all in Si or Ge), this method was 0.23 eV off on average, or 20% of the gap (54% at worst), and mostly too high, where guessing mid-gap is 26% off. Any that it didn't find in the gap (2) count as at its edge. That missed our pass mark, since it lacked over a fifth of the levels. It gave no value for 1 more. The tests of the method as it's run here weren't blind: the calculation, and our rules for which values count, were refined after results on those cases had been seen, though nothing was fitted to them."}, "values": {"host_band_gap_eV": 6.53, "stable_charges": [4, 2, -2, -4], "further_charges_may_be_stable": true, "transition_levels": [{"charges": "+4/+2", "above_valence_band_eV": 3.06, "below_conduction_band_eV": 3.46}, {"charges": "+2/-2", "above_valence_band_eV": 4.39, "below_conduction_band_eV": 2.14}, {"charges": "-2/-4", "above_valence_band_eV": 5.32, "below_conduction_band_eV": 1.21}]}}}, "agreement": "The functionals r²SCAN, HSE06 and DD-RSH-CAM agree that this defect can turn positive (a donor level) or negative (an acceptor level), but not on its charges: in r²SCAN and HSE06 it is stable at a charge of +4, +2, +1, 0, −2 and −4; in DD-RSH-CAM at +4, +2, −2 and −4. A level counts here however deep it is, and needn't dope the crystal. Further charges may be stable in each. Of the levels that can be compared, (+4/+2) differs most: r²SCAN, HSE06 and DD-RSH-CAM put it 40%, 43% and 47% of the way up their gaps, and differ by 7% of the gap. These results aren't independent: they share the structures that were supplied, the hybrids otherwise start from r²SCAN's structures and spins, or from each other's, and try no other charge, and r²SCAN takes HSE06's band edges.", "formation_energy_from_the_elements_in_mid_gap": {"about": "The guest comes from its element at 0 K, and any atom that it replaces returns to its own, so no compound limits their chemical potentials. The Fermi level is in the middle of HSE06's gap, and each method has its own lowest charge there. The elements have r²SCAN's structures and magnetic orders in each method, but for weak moments and moves worth under 0.05 eV, and any change that r²SCAN found in a larger supercell is added in each. Unless it's noted otherwise, the r²SCAN and rev-vdW-DF2 values are VASP's, shifted by our DFT code's difference from it on single points in r²SCAN. The HSE06 value comes from the same code and supercells as its levels, with no dispersion forces. The rev-vdW-DF2 value comes from single points in VASP on r²SCAN's structures and spins, at each charge within 0.5 eV of the lowest in r²SCAN. HSE06's and rev-vdW-DF2's formation energies haven't been checked against measurements.", "r²SCAN": {"program": "VASP, shifted towards our DFT code", "charge": 2, "energy_eV": 4.15}, "HSE06": {"program": "our DFT code", "charge": 2, "energy_eV": 4.0, "by_charge_with_fermi_level_at_valence_band_top_eV": {"+4": -6.11, "+2": -1.45, "+1": 2.16, "0": 5.77, "−2": 13.1, "−4": 22.17}}, "rev-vdW-DF2": {"program": "VASP, shifted towards our DFT code", "charge": 2, "energy_eV": 4.1}, "agreement": {"on_the_sign": "they agree", "spread_eV": 0.15, "spread_as_percent_of_the_mean_size": 4}}, "explaining_quantities": {"about": "These are for the first supercell, and the charges that came out stable, except those whose energy is only an estimate. Each functional relaxes from the last one's structure, and stops once it's predicted to gain under 8 meV more (16 in r²SCAN, after its first step), so distances may be a few hundredths of an Å off its own minimum, or still the last one's. One k-point can split bonds that should be equal, by as much as 6% for a soft centre in a narrow gap, and so a splitting of that size doesn't show a real distortion. A guest's move off its site may be false too. Orbitals are Kohn–Sham ones at the supercell's one k-point, which misses the band edges, and count from that functional's own valence-band top with no correction for the cell's charge, so they aren't transition levels. The nearest atoms needn't all be bonded.", "host_band_edges_on_r²SCAN's_structure_with_the_mean_potentials_aligned": {"r²SCAN": {"valence_band_top_eV": 0.0, "conduction_band_bottom_eV": 4.29}, "HSE06": {"valence_band_top_eV": -0.7, "conduction_band_bottom_eV": 4.68}}, "host_static_permittivity_in_r²SCAN_principal_values": [15.5, 19.6, 21.4], "r²SCAN": {"moments_and_shares": "within VASP's atomic spheres", "by_charge": {"+4": {"nearest_atoms_Å": {"O": [1.28, 1.28, 1.33, 2.45]}, "largest_move_of_a_host_atom_Å": 0.88, "the_cell's_moment_μB": 0, "highest_filled_orbital": {"eV": -0.13, "percent_on_the_guest": 0}, "lowest_empty_orbital": {"eV": 3.7, "percent_on_the_guest": 29}}, "+2": {"no_atom_moved_in_this_functional": true, "nearest_atoms_Å": {"O": [1.31, 1.34, 2.44], "Zr": [2.34]}, "largest_move_of_a_host_atom_Å": 0.47, "the_cell's_moment_μB": 0, "highest_filled_orbital": {"eV": 0.28, "percent_on_the_guest": 24}, "lowest_empty_orbital": {"eV": 3.68, "percent_on_the_guest": 39}}, "+1": {"nearest_atoms_Å": {"O": [1.41, 1.41], "Zr": [2.33, 2.4]}, "largest_move_of_a_host_atom_Å": 0.35, "the_cell's_moment_μB": 1, "moment_on_the_guest_μB": 0.34, "highest_filled_orbital": {"eV": 2.19, "percent_on_the_guest": 37}, "lowest_empty_orbital": {"eV": 3.88, "percent_on_the_guest": 21}}, "0": {"no_atom_moved_in_this_functional": true, "nearest_atoms_Å": {"O": [1.46, 1.56], "Zr": [2.26, 2.27]}, "largest_move_of_a_host_atom_Å": 0.31, "the_cell's_moment_μB": 0, "highest_filled_orbital": {"eV": 2.2, "percent_on_the_guest": 34}, "lowest_empty_orbital": {"eV": 4.5, "percent_on_the_guest": 0}}, "-2": {"no_atom_moved_in_this_functional": true, "nearest_atoms_Å": {"O": [1.39], "Hf": [2.08], "Zr": [2.16, 2.22]}, "largest_move_of_a_host_atom_Å": 1.39, "the_cell's_moment_μB": 0, "highest_filled_orbital": {"eV": 1.82, "percent_on_the_guest": 25}, "lowest_empty_orbital": {"eV": 4.54, "percent_on_the_guest": 0}}, "-4": {"no_atom_moved_in_this_functional": true, "nearest_atoms_Å": {"Hf": [2.1, 2.18], "Zr": [2.13, 2.16]}, "largest_move_of_a_host_atom_Å": 3.12, "the_cell's_moment_μB": 0, "highest_filled_orbital": {"eV": 1.43, "percent_on_the_guest": 34}, "lowest_empty_orbital": {"eV": 4.62, "percent_on_the_guest": 0}}}}, "HSE06": {"moments_and_shares": "Hirshfeld's and Voronoi's, in our DFT code", "by_charge": {"+4": {"nearest_atoms_Å": {"O": [1.28, 1.28, 1.31, 2.47]}, "largest_move_of_a_host_atom_Å": 0.89, "the_cell's_moment_μB": 0, "highest_filled_orbital": {"eV": -0.13, "percent_on_the_guest": 0}, "lowest_empty_orbital": {"eV": 4.96, "percent_on_the_guest": 27}}, "+2": {"nearest_atoms_Å": {"O": [1.31, 1.32, 2.45], "Zr": [2.36]}, "largest_move_of_a_host_atom_Å": 0.47, "the_cell's_moment_μB": 0, "highest_filled_orbital": {"eV": 0.41, "percent_on_the_guest": 32}, "lowest_empty_orbital": {"eV": 4.96, "percent_on_the_guest": 40}}, "+1": {"nearest_atoms_Å": {"O": [1.4, 1.41], "Zr": [2.33, 2.39]}, "largest_move_of_a_host_atom_Å": 0.35, "the_cell's_moment_μB": 1, "moment_on_the_guest_μB": 0.46, "highest_filled_orbital": {"eV": 2.52, "percent_on_the_guest": 45}, "lowest_empty_orbital": {"eV": 4.98, "percent_on_the_guest": 31}}, "0": {"nearest_atoms_Å": {"O": [1.45, 1.57], "Zr": [2.24, 2.25]}, "largest_move_of_a_host_atom_Å": 0.32, "the_cell's_moment_μB": 0, "highest_filled_orbital": {"eV": 2.4, "percent_on_the_guest": 46}, "lowest_empty_orbital": {"eV": 5.68, "percent_on_the_guest": 0}}, "-2": {"nearest_atoms_Å": {"O": [1.39], "Hf": [2.07], "Zr": [2.16, 2.2]}, "largest_move_of_a_host_atom_Å": 1.38, "the_cell's_moment_μB": 0, "highest_filled_orbital": {"eV": 2.06, "percent_on_the_guest": 39}, "lowest_empty_orbital": {"eV": 5.72, "percent_on_the_guest": 0}}, "-4": {"nearest_atoms_Å": {"Hf": [2.1, 2.17], "Zr": [2.11, 2.15]}, "largest_move_of_a_host_atom_Å": 3.14, "the_cell's_moment_μB": 0, "highest_filled_orbital": {"eV": 1.6, "percent_on_the_guest": 52}, "lowest_empty_orbital": {"eV": 5.79, "percent_on_the_guest": 1}}}}, "DD-RSH-CAM": {"moments_and_shares": "Hirshfeld's and Voronoi's, in our DFT code", "by_charge": {"+4": {"nearest_atoms_Å": {"O": [1.26, 1.26, 1.28, 2.49]}, "largest_move_of_a_host_atom_Å": 0.95, "the_cell's_moment_μB": 0, "highest_filled_orbital": {"eV": -0.12, "percent_on_the_guest": 0}, "lowest_empty_orbital": {"eV": 6.21, "percent_on_the_guest": 22}}, "+2": {"nearest_atoms_Å": {"O": [1.29, 1.3, 2.47], "Zr": [2.37]}, "largest_move_of_a_host_atom_Å": 0.46, "the_cell's_moment_μB": 0, "highest_filled_orbital": {"eV": 0.57, "percent_on_the_guest": 35}, "lowest_empty_orbital": {"eV": 6.2, "percent_on_the_guest": 35}}, "-2": {"nearest_atoms_Å": {"O": [1.38], "Hf": [2.07], "Zr": [2.16, 2.21]}, "largest_move_of_a_host_atom_Å": 1.38, "the_cell's_moment_μB": 0, "highest_filled_orbital": {"eV": 2.38, "percent_on_the_guest": 40}, "lowest_empty_orbital": {"eV": 6.8, "percent_on_the_guest": 0}}, "-4": {"nearest_atoms_Å": {"Hf": [2.11, 2.18], "Zr": [2.12, 2.17]}, "largest_move_of_a_host_atom_Å": 3.16, "the_cell's_moment_μB": 0, "highest_filled_orbital": {"eV": 2.01, "percent_on_the_guest": 54}, "lowest_empty_orbital": {"eV": 6.89, "percent_on_the_guest": 1}}}}}, "structure": {"host": {"relaxed_in": "r²SCAN", "relaxed_by": "our DFT code", "cell": {"a": 5.133, "b": 5.204, "c": 5.312, "alpha": 89.89, "beta": 80.57, "gamma": 89.85}, "sites": [["Hf", "2i", 0.2229, 0.4587, 0.2084], ["Zr", "2i", 0.2246, 0.0427, 0.7095], ["O", "2i", 0.0505, 0.7554, 0.9784], ["O", "2i", 0.052, 0.7403, 0.4782], ["O", "2i", 0.4289, 0.167, 0.3435], ["O", "2i", 0.4318, 0.3345, 0.8447]], "starting_structure": "an ordered model of a disordered alloy, made by putting other elements into a structure from the Materials Project or the Crystallography Open Database and relaxing it with the learned potential PET-OMat"}, "defect_in_r²SCAN": {"supercell_vectors_Å": [[-6.006, 5.199, -5.218], [-6.042, -5.209, -5.214], [-3.35, 0.023, 10.493]], "the_16_nearest_atoms_from_the_guest_by_charge_Å": {"+4": [["O", 0.19, 0.99, -0.78], ["O", -0.02, -0.02, 1.28], ["O", -0.46, -1.09, -0.59], ["O", 2.35, -0.64, 0.32], ["Hf", -2.06, 0.38, -1.38], ["Hf", 1.94, 0.89, 1.79], ["Zr", -1.34, -2.03, 1.37], ["Zr", 1.4, -2.36, -0.89], ["O", 0.74, 2.52, 1.25], ["O", -2.81, -0.75, 0.31], ["O", -2.32, 1.78, 0.14], ["O", 0.53, -2.78, 1.09], ["O", 1.86, -0.82, -2.28], ["O", -0.94, -0.2, -3.03], ["Zr", 1.36, 3.07, -0.73], ["O", 2.96, 1.84, 0.17]], "+2": [["O", 0.28, 0.87, 0.93], ["O", 0.67, -1.14, 0.22], ["Zr", -1.23, 0.37, -1.96], ["O", -2.05, -1.16, -0.6], ["O", 0.46, -0.76, -2.35], ["O", -0.18, 2.11, -1.43], ["Zr", 2.39, 0.0, 1.12], ["O", -1.48, -1.17, 2.0], ["O", -2.45, 1.48, -0.37], ["Hf", -0.92, 2.73, 0.51], ["Hf", -1.01, -2.69, 0.61], ["O", 2.73, 1.46, -0.38], ["O", 1.36, -0.69, 2.83], ["O", -1.83, 1.56, 2.21], ["Hf", 1.68, -2.25, -1.68], ["Zr", -3.11, -0.04, 1.01]], "+1": [["O", 0.09, 0.85, 1.12], ["O", 0.47, -1.28, 0.35], ["Zr", -1.34, 0.37, -1.88], ["Zr", 2.13, 0.01, 1.11], ["O", 0.26, -0.85, -2.37], ["O", -2.21, -1.16, -0.56], ["O", -0.35, 2.14, -1.37], ["O", -1.67, -1.18, 2.06], ["Hf", -1.06, 2.68, 0.58], ["Hf", -1.15, -2.68, 0.65], ["O", -2.59, 1.47, -0.32], ["O", 2.6, 1.51, -0.34], ["Hf", 1.49, -2.24, -1.6], ["O", 2.97, -1.1, -0.55], ["O", 1.21, -0.68, 2.92], ["Zr", -0.57, 0.35, 3.29]], "0": [["O", -0.13, 1.19, -0.83], ["O", 0.03, 0.5, 1.48], ["Zr", -1.54, -0.3, -1.63], ["Zr", 1.79, -0.63, 1.24], ["O", 0.13, -1.45, -2.08], ["O", 0.71, -2.37, 0.72], ["Hf", -1.21, 2.1, 0.93], ["O", 2.56, 0.92, -0.08], ["O", -2.69, 0.91, -0.08], ["O", -2.29, -1.79, -0.28], ["Hf", 1.49, 2.46, -1.28], ["O", 0.61, 3.06, 0.61], ["O", -1.72, -1.74, 2.3], ["Hf", 1.36, -2.83, -1.25], ["O", 2.94, -1.7, -0.34], ["O", 2.01, 0.96, -2.68]], "-2": [["O", 0.93, 0.83, 0.62], ["Hf", -1.55, -1.06, -0.89], ["Zr", 0.64, 1.5, -1.43], ["Zr", -1.07, 1.06, 1.63], ["Hf", 1.11, -1.47, 1.24], ["O", -2.43, -0.41, 0.94], ["O", -0.48, -2.68, 0.26], ["O", -0.47, -0.06, -2.7], ["O", -0.58, 2.7, 0.22], ["O", 0.47, -0.13, 2.77], ["O", 2.41, 0.38, -1.69], ["O", 1.9, -2.2, -0.66], ["O", 3.0, -0.6, 1.01], ["O", -2.78, 0.38, -1.7], ["O", -0.9, -2.55, -2.36], ["O", 1.84, 3.07, -0.72]], "-4": [["Hf", 0.96, -1.24, -1.4], ["Zr", -1.56, 1.05, -1.01], ["Zr", 0.98, 1.53, 1.16], ["Hf", -1.14, -1.04, 1.54], ["O", -2.48, 0.37, 0.86], ["O", 0.41, 0.06, 2.67], ["O", -0.69, -2.69, 0.31], ["O", -0.57, 0.04, -2.75], ["O", -0.6, 2.75, 0.18], ["O", 1.81, 2.34, -0.67], ["O", 2.88, -0.96, -0.52], ["O", 2.02, 0.27, -2.34], ["O", 2.93, 0.79, 1.16], ["O", -2.87, -0.4, -1.74], ["O", 2.2, -2.14, 1.88], ["O", 1.62, -3.13, -0.78]]}}}, "notes": {"on all the methods": ["Charges from +4 to −4 were calculated, in a supercell of 72 atoms whose images lie 9.5 Å apart. There, at one mean-value k-point, away from Γ, VASP relaxed 158 defect structures with PBEsol, and then, with r²SCAN, the best at each charge that the defect held. A relaxation stops, often at its first step in the second functional, once it is predicted to gain under 4 meV more in the first or 8 meV in the second (16 after its first step), and that gain is counted. One that runs out of steps may have up to 50 meV left. The size correction (after Kumagai and Oba) uses a static permittivity of 16 to 21 by axis. Of the structures in PBEsol, 72 began from random places, at charges of +4, +2, +1, 0, −1 and −2, and two of these came to no usable end. Where PBEsol left other forms near the best there, the lowest few were relaxed in r²SCAN too. Last, twelve in PBEsol began from the best structure of a nearby charge. That stage, with its finds carried to nearby charges, lowered the first supercell's own state by 0.12 eV at −2. Since the first supercell's size can decide between close structures, four more of them, at charges of +4, +2 and 0, were relaxed in r²SCAN in a larger one too. No clearly lower state came of that. After all that, two more structures were supplied, since other runs of ours suggested a lower state or a further stable charge. At −4 there was one that we had relaxed from the same defect's structure in a like crystal. At −3 there was one that we had relaxed from the structure that was supplied at the next charge. Each was relaxed in r²SCAN in the first supercell and, if it was sound there, in the larger one, which decides. At −3 and −4 it gave the only state that the defect holds by itself in r²SCAN. This study's search in PBEsol hadn't reached −3 and −4.", "But for what was supplied, only its likeliest places and some random ones were calculated, so a lower one may have been missed.", "A guest that takes a host atom's site, and leaves that atom between the others, can count as this defect too, but the search often misses such forms. The values aren't compared with those of the two as separate defects, which may cost less.", "At a charge of −4 it has in effect taken one O's site in the first supercell, so the atom without a site is the host's.", "Only the nearest neighbours are listed, so longer bonds may be left out.", "Every value leaves out spin–orbit coupling, which in r²SCAN hardly changes the host's gap.", "The host was relaxed with its symmetry kept. On a coarser k-mesh that both codes took, VASP's gap with the supercell's PAW files differs from our DFT code's in HSE06 by −0.027 eV (−0.5%), and in DD-RSH-CAM by −0.047 eV (−0.7%). The conduction-band bottom is set by our DFT code's gap, so depths below it from VASP's cells would change by as much against VASP's own.", "DD-RSH-CAM's share of exact exchange comes from the electronic permittivity in r²SCAN, and wasn't made self-consistent. Fitted to the screening in the random-phase approximation on r²SCAN's bands, its inverse range is 1.49 Å⁻¹.", "The search can still miss a lower structure. In 91 settled defects of a random sample, twelve further random starting structures at each charge that they held lowered the least energy at some Fermi level by over 0.1 eV in 11, in r²SCAN's first supercell. The median of those falls was 0.4 eV (17% of the gap), and the largest 1.9 eV. Counting unstable charges too, 27 of 424 states fell by over 0.1 eV. This record's values include no such further random structures.", "At a charge of −2, the stage with random starts replaced the search's earlier state, for a gain of under 0.5 eV. That earlier state didn't go on to any larger supercell or hybrid, where it could be the lower. ", "To scale any error here, 0.1 eV is 1.9% of this crystal's gap in HSE06. The tests and other runs of ours that the methods' notes cite mostly used earlier builds of the programs."], "on r²SCAN": ["Aligned by the mean electrostatic potential, HSE06's valence-band top lies 0.70 eV below r²SCAN's, and its conduction-band bottom 0.39 eV above r²SCAN's, whose gap is 4.29 eV with the supercell's settings. Unless it is said below, a deep level stays put while those edges move, so its depth changes by that edge's shift.", "With r²SCAN, VASP also relaxed the states that are stable or nearly so in a larger supercell, of 144 atoms whose images lie 12.4 Å apart, and corrected them likewise. That changed their energies by +0.25 eV at +4, +0.15 eV at +3, +0.07 eV at +2, +0.03 eV at +1, +0.02 eV at 0, 0.00 eV at −1, −0.02 eV at −2, −0.12 eV at −3 and −0.19 eV at −4. The results include those changes, while the structures and the relaxation that follows a capture are the first cell's. Any other charge takes the change of the nearest one that was repeated. Counting from the valence-band top, the first cell alone gave (+4/+2) at 2.22 eV; (+2/+1) at 3.38 eV; (+1/0) at 3.49 eV; (0/−2) at 3.62 eV; (−2/−4) at 4.45 eV.", "The level (+4/+2) takes more than one electron at once (negative U), and there the charge +3 lies 0.77 eV higher. The level (0/−2) takes more than one electron at once (negative U), and there the charge −1 lies 0.11 eV higher. The level (−2/−4) takes more than one electron at once (negative U), and there the charge −3 lies 1.24 eV higher.", "At a charge of +2, it has 2 O at 1.31 to 1.34 Å. At a charge of +1, with one unpaired electron and 49% of the atoms' spin on one C, it has 2 O at 1.41 Å. At a charge of +4, it has 3 O at 1.28 to 1.33 Å, and 2 O atoms have moved 0.8 to 0.9 Å towards it. At a charge of 0, it has 2 O at 1.46 to 1.56 Å. At a charge of −2, it has 1 O at 1.39 Å, and one O atom has moved 1.4 Å away from it.", "At a charge of +1 the defect can capture a hole from the valence-band top, which frees 3.35 eV. The atoms then move, by 2.2 amu^½ Å in mass-weighted distance, and give 1.50 eV to phonons, so the emission peaks at 1.85 eV. Of that relaxation, 0.33 eV is the correction for the cell's size, mostly for the ions' polarisation beyond it. The motion and its forces are only those within the cell. By the forces that set off that motion, the phonons' mean energy is 76 meV, and so the Huang–Rhys factor is 20. That makes the band 0.80 eV wide at half its height in the cold, and 0.84 eV at 300 K. The two states' parabolas cross 0.57 eV up, which is the classical barrier to capture without light. Any error in HSE06's gap passes into these energies. Stiff modes rule the phonons' mean energy, so the Huang–Rhys factor is a lower bound. The hole is taken from its band's edge, though by this method it first traps itself in this crystal, by 0.35 eV, which would lower the zero-phonon line by as much. In our tests of an earlier version of this method in GaN, emission peaks were 0.15 to 0.9 eV too low, or 4 to 26% of its gap.", "The study stops at a charge of −4, though the defect may have room for more electrons. So a level may be missing, and the formation energy too high where the Fermi level is high.", "With the Fermi level at the valence-band top, the formation energy is 18.39 eV at a charge of −3. By these runs that charge is never stable.", "With the Fermi level less than 1.37 eV above the valence-band top its energy is below zero, so it would form until it had pushed the Fermi level back.", "The size correction reaches 1.9 eV in the first supercell, so the energy at a charge of +4 is less sure. The charge +1 is stable by only 0.07 eV, which is within this method's error, so it may not be stable at all. Its structure at a charge of −4 isn't described here, and may differ by bonds that are broken or made. HSE06 often makes so wide a gap too narrow, by a few tenths of an eV or, in the widest, by over 2 eV, so levels may lie further from one edge or both than is given, and one just inside the true gap may be missed. The edges' error also passes into the formation energies of charged states, and of those with a shallow or localised carrier.", "The chemical potentials rest on energies at 0 K in r²SCAN, by our DFT code, of the elements, the host and any competing phases, each relaxed within its symmetry and searched for lower magnetic states in small cells. Those phases were picked from lists of known and predicted crystals by earlier calculations and learned potentials' estimates, so one may have been missed. Unmeasured cells that seem to be only the host with a little of the guest weren't counted."], "on HSE06": ["Our DFT code then relaxed the perfect cell and nine of the defect's structures in HSE06, on the same lattice. The perfect cell's atoms moved by up to 0.02 Å, which gained 0.10 eV, and the defect's structures were given the same moves beforehand. The valence-band top and the gap of 5.45 eV are HSE06's by our DFT code for the crystal's own cell, whose atoms were relaxed likewise, but on a k-mesh and with its symmetry kept. That widened the gap by 0.07 eV.", "At each structure's end our DFT code searched for a lower electronic state, with the net spin free. The atoms were held in that search, so it can miss a state that is lower only once they have moved. For the states that count it found none more than 0.03 eV lower.", "Last, this hybrid relaxed the defect straight from each supplied structure. At −3 and −4 that gave the state that counts, whose gain on relaxing is from there.", "With r²SCAN, VASP also relaxed the states that are stable or nearly so in a larger supercell, of 144 atoms whose images lie 12.4 Å apart, and corrected them likewise. That changed their energies by +0.25 eV at +4, +0.15 eV at +3, +0.07 eV at +2, +0.03 eV at +1, +0.02 eV at 0, 0.00 eV at −1, −0.02 eV at −2, −0.12 eV at −3 and −0.19 eV at −4. HSE06 wasn't run in that cell, and its energies at those charges are given the same changes. Any other charge takes the change of the nearest one that was repeated.", "As the Fermi level rises through the gap, the defect's charge goes from +4 to +2, then +1, then 0, then −2, then −4. (+4/+2) lies 2.33 eV above the valence-band top and 3.12 eV below the conduction-band bottom. It takes more than one electron at once (negative U), and there the charge +3 lies 0.81 eV higher. (+2/+1) lies 3.61 eV above the valence-band top and 1.84 eV below the conduction-band bottom. (+1/0) lies 3.61 eV above the valence-band top and 1.84 eV below the conduction-band bottom. (0/−2) lies 3.66 eV above the valence-band top and 1.79 eV below the conduction-band bottom. It takes more than one electron at once (negative U), and there the charge −1 lies 0.27 eV higher. (−2/−4) lies 4.54 eV above the valence-band top and 0.91 eV below the conduction-band bottom. It takes more than one electron at once (negative U), and there the charge −3 lies 1.45 eV higher.", "Counting from the valence-band top, the study from r²SCAN's energies, in HSE06's gap of 5.38 eV on r²SCAN's structure, has (+4/+2) at 2.13 eV; (+2/+1) at 3.35 eV; (+1/0) at 3.48 eV; (0/−2) at 3.60 eV; (−2/−4) at 4.36 eV.", "At a charge of +2, it has 2 O at 1.31 Å. At a charge of +1, with one unpaired electron and 46% of the atoms' spin on one C, it has 2 O at 1.41 Å. At a charge of +4, it has 3 O at 1.28 to 1.31 Å, and 2 O atoms have moved 0.8 to 0.9 Å towards it. At a charge of 0, it has 2 O at 1.45 to 1.57 Å. At a charge of −2, it has 1 O at 1.39 Å, and one O atom has moved 1.4 Å away from it.", "The defect's own relaxation in HSE06 gained 0.05 eV at +4, 0.03 eV at +3, 0.03 eV at +2, 0.01 eV at +1, 0.01 eV at 0, 0.01 eV at −1, 0.01 eV at −2, 0.01 eV at −3 and 0.01 eV at −4.", "The following capture's numbers are only for information, and aren't settled, since one of its two states isn't counted as stable. At a charge of −2 the defect can capture a hole from the valence-band top, which frees 3.40 eV. The atoms then rearrange, by 11.7 amu^½ Å in mass-weighted distance, and give 1.21 eV to phonons, so the emission peaks at 2.18 eV. Of that relaxation, 0.35 eV is the correction for the cell's size, mostly for the ions' polarisation beyond it. The motion and its forces are only those within the cell. An atom moves by 1.5 Å or more, even to the nearest copy of the final structure. Any error in HSE06's gap passes into these energies. So this capture's relaxation probably includes a step from one well to another, which one pair of parabolas doesn't describe, and no phonon energy, Huang–Rhys factor, barrier or width is given. This capture is at the level (−1/−2), 3.40 eV above the valence-band top and 2.05 eV below the conduction-band bottom. That isn't among the levels above, since the state at a charge of −1 misses being stable by 0.27 eV where it comes nearest. In that state, with one unpaired electron and 45% of the atoms' spin on one C, it has 1 O at 1.42 Å.", "The study stops at a charge of −4, though the defect may have room for more electrons. So a level may be missing where the Fermi level is high.", "The charge +1 is stable by only 0.01 eV, which is within this method's error, so it may not be stable at all. HSE06 often makes so wide a gap too narrow, by a few tenths of an eV or, in the widest, by over 2 eV, so levels may lie further from one edge or both than is given, and one just inside the true gap may be missed."], "on DD-RSH-CAM": ["Our DFT code then relaxed the perfect cell and nine of the defect's structures in DD-RSH-CAM, on the same lattice. The perfect cell's atoms moved by up to 0.06 Å, which gained 0.20 eV, and the defect's structures were given the same moves beforehand. The valence-band top and the gap of 6.53 eV are DD-RSH-CAM's by our DFT code for the crystal's own cell, whose atoms were relaxed likewise, but on a k-mesh and with its symmetry kept. That widened the gap by 0.14 eV. DD-RSH-CAM's share of exact exchange falls from 100% at short range to 21% at long range, which is the inverse of the crystal's electronic permittivity, and is half way between at 0.3 Å. Where a band edge is made of d levels whose shell isn't full, DD-RSH-CAM's gap can be far too wide: by 1 to 3 eV in the monoxides from MnO to NiO (Liu et al., 2020, J. Phys.: Condens. Matter 32, 015502). In our tests it is 0.7 eV too wide in TiO₂, whose shell is empty, and in LiCoO₂, whose cobalt has no moment, it is 6.5 eV where HSE06 gives 4.2.", "At each structure's end our DFT code searched for a lower electronic state, with the net spin free. The atoms were held in that search, so it can miss a state that is lower only once they have moved. For the states that count it found none more than 0.03 eV lower.", "Last, this hybrid relaxed the defect straight from each supplied structure. At −3 and −4 that gave the state that counts, whose gain on relaxing is from there.", "With r²SCAN, VASP also relaxed the states that are stable or nearly so in a larger supercell, of 144 atoms whose images lie 12.4 Å apart, and corrected them likewise. That changed their energies by +0.25 eV at +4, +0.15 eV at +3, +0.07 eV at +2, +0.03 eV at +1, +0.02 eV at 0, 0.00 eV at −1, −0.02 eV at −2, −0.12 eV at −3 and −0.19 eV at −4. DD-RSH-CAM wasn't run in that cell, and its energies at those charges are given the same changes. Any other charge takes the change of the nearest one that was repeated.", "As the Fermi level rises through the gap, the defect's charge goes from +4 to +2, then −2, then −4. (+4/+2) lies 3.06 eV above the valence-band top and 3.46 eV below the conduction-band bottom. It takes more than one electron at once (negative U), and there the charge +3 lies 0.91 eV higher. (+2/−2) lies 4.39 eV above the valence-band top and 2.14 eV below the conduction-band bottom. It takes more than one electron at once (negative U), and there the charge +1 lies 0.01 eV higher, 0 lies 0.01 eV higher and −1 lies 0.30 eV higher. (−2/−4) lies 5.32 eV above the valence-band top and 1.21 eV below the conduction-band bottom. It takes more than one electron at once (negative U), and there the charge −3 lies 1.44 eV higher.", "Counting from the valence-band top, the study from r²SCAN's energies, in HSE06's gap of 5.4 eV, has (+4/+2) at 2.13 eV; (+2/+1) at 3.35 eV; (+1/0) at 3.48 eV; (0/−2) at 3.60 eV; (−2/−4) at 4.36 eV. That puts (+4/+2) 3.25 eV, (+2/+1) 2.03 eV, (+1/0) 1.90 eV, (0/−2) 1.78 eV and (−2/−4) 1.02 eV below HSE06's conduction-band bottom.", "At a charge of +2, it has 2 O at 1.29 Å. At a charge of +4, it has 3 O at 1.27 Å, and 2 O atoms have moved 0.9 Å towards it. At a charge of −2, it has 1 O at 1.38 Å, and one O atom has moved 1.4 Å away from it. At a charge of −4, it has 2 Hf at 2.11 to 2.18 Å and 2 Zr at 2.12 to 2.17 Å, and one O atom has moved 3.2 Å away from it.", "At a charge of 0 it can rearrange, but the best such structure that was found misses being stable by 0.01 eV where it comes nearest: it has 2 O at 1.42 to 1.60 Å.", "The defect's own relaxation in DD-RSH-CAM gained 0.26 eV at +4, 0.15 eV at +3, 0.11 eV at +2, 0.06 eV at +1, 0.03 eV at 0, 0.07 eV at −1, 0.02 eV at −2, 0.07 eV at −3 and 0.06 eV at −4.", "The following capture's numbers are only for information, and aren't settled, since one of its two states isn't counted as stable. At a charge of −2 the defect can capture a hole from the valence-band top, which frees 4.09 eV. The atoms then rearrange, by 11.7 amu^½ Å in mass-weighted distance, and give 1.22 eV to phonons, so the emission peaks at 2.87 eV. Of that relaxation, 0.35 eV is the correction for the cell's size, mostly for the ions' polarisation beyond it. The motion and its forces are only those within the cell. An atom moves by 1.5 Å or more, even to the nearest copy of the final structure. Any error in DD-RSH-CAM's gap passes into these energies. So this capture's relaxation probably includes a step from one well to another, which one pair of parabolas doesn't describe, and no phonon energy, Huang–Rhys factor, barrier or width is given. This capture is at the level (−1/−2), 4.09 eV above the valence-band top and 2.44 eV below the conduction-band bottom. That isn't among the levels above, since the state at a charge of −1 misses being stable by 0.30 eV where it comes nearest. In that state, with one unpaired electron and 46% of the atoms' spin on one C, it has 1 O at 1.40 Å.", "The study stops at a charge of −4, though the defect may have room for more electrons. So a level may be missing where the Fermi level is high."]}, "run_times": ["HSE06 single point, with a search for lower states, in our DFT code, 2 runs (72 to 73 atoms): 507 to 983 s each on 8 vCPUs (AMD EPYC, Intel Xeon).", "HSE06 relaxation, with a search for lower states, in our DFT code, 9 runs (72 to 73 atoms): 587 to 2,021 s each on 8 vCPUs (AMD EPYC, Intel Xeon).", "HSE06 band edges of the host in our DFT code (12 atoms): 26 s on 16 vCPUs (AMD EPYC).", "HSE06 relaxation of the host's own cell in our DFT code (12 atoms): 180 s on 8 vCPUs (Intel Xeon).", "HSE06 band edges of the host in our DFT code (12 atoms): 40 s on 8 vCPUs (AMD EPYC).", "DD-RSH-CAM single point, with a search for lower states, in our DFT code, 2 runs (72 to 73 atoms): 839 to 893 s each on 8 vCPUs (AMD EPYC).", "DD-RSH-CAM relaxation, with a search for lower states, in our DFT code, 9 runs (72 to 73 atoms): 812 to 4,201 s each on 8 vCPUs (AMD EPYC, Intel Xeon).", "DD-RSH-CAM band edges of the host in our DFT code (12 atoms): 32 s on 16 vCPUs (AMD EPYC).", "DD-RSH-CAM relaxation of the host's own cell in our DFT code (12 atoms): 278 s on 8 vCPUs (Intel Xeon).", "DD-RSH-CAM band edges of the host in our DFT code (12 atoms): 132 s on 8 vCPUs (AMD EPYC).", "HSE06 relaxation, with a search for lower states, in our DFT code, 2 runs (73 atoms): 19 to 26 s each on one H100.", "DD-RSH-CAM relaxation, with a search for lower states, in our DFT code, 2 runs (73 atoms): 37 to 58 s each on one H100.", "HSE06 single point of a reference in our DFT code (4 atoms): 24 s on 8 vCPUs (AMD EPYC).", "r²SCAN single point, with a search for lower states, in our DFT code, 7 runs (72 to 73 atoms): 43 to 257 s each on 8 vCPUs (AMD EPYC, Intel Xeon).", "r²SCAN single point of a reference in our DFT code (4 atoms): 4 s on 8 vCPUs (AMD EPYC).", "G₀W₀ of the host in our DFT code (12 atoms): 14 s on 16 vCPUs (AMD EPYC).", "G₀W₀ of a doped supercell in our DFT code, 3 runs (73 atoms): 211 to 232 s each on 16 vCPUs (Intel Xeon)."]}